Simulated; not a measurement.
{"formula": "Zr6CI12", "space_group": "R-3", "property": "Bader charges", "method": {"name": "r²SCAN+rVV10, with Bader's analysis of the density", "program": "our DFT code", "known_error": "In our tests on over 100 crystals, our DFT code's and VASP's mean charges of an element differed by 0.01 e in the median, and by about 0.3 e at most, in perchlorates, where our DFT code's match a calculation with all the electrons."}, "notes": ["Sites are numbered by element in the order of the structure's list, and are given only where an element's atoms differ by 0.05 e or more.", "A Bader charge is not an oxidation state: in a salt it's usually smaller, and in an alloy it also counts how the atoms share the space.", "Our own script averages the atoms' charges, and gives any maximum of the density on a bond between two like atoms of a non-metal or metalloid to those atoms.", "The values leave out spin–orbit coupling."], "caution": "The crystal's structure or ground state is in some doubt; see the notes after the results.", "structure": {"cell": {"a": 14.582, "c": 10.056}, "sites": [["Zr", "18f", 0.0405, 0.1423, 0.8707], ["C", "3a", 0, 0, 0], ["I", "18f", 0.0224, 0.5861, 0.6664], ["I", "18f", 0.0512, 0.1772, 0.3242]], "relaxed_in": "r²SCAN+rVV10", "starting_structure": "a calculated one from the Materials Project"}, "values": {"mean_charges_e": {"Zr": 1.61, "C": -2.53, "I": -0.6}, "charges_of_unlike_sites_e": {"I1": -0.62, "I2": -0.57}, "mean_basin_volumes_Å3": {"Zr": 15.5, "C": 15.7, "I": 42.4}}, "ground_state": {"method": "r²SCAN+rVV10", "program": "our DFT code", "energy_above_hull_meV_per_atom": 0, "magnetic_order": "none"}, "notes_on_the_results": {"notes": ["The remaining notes are on the crystal's structure and ground state.", "The ground state's band edges weren't searched for again with spin–orbit coupling, so its gap with that may be too wide.", "In r²SCAN+rVV10, a gap as narrow as this crystal's is often half the real one, or less."]}, "run_times": {"this_property": ["Our DFT code, r²SCAN+rVV10 single point with Bader charges (19 atoms, 4×4×4 k-mesh): 19 s on 16 vCPUs (AMD EPYC)."]}}